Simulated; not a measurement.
{"formula": "TlOs(SO4)2", "space_group": "C2/m", "property": "electric field gradients and quadrupole couplings", "method": {"name": "r²SCAN", "program": "dft", "known_error": "These runs use the DFT code's usual PAW data, as the ground state did."}, "notes": ["The gradients are for atoms at rest. Vzz is the tensor's principal value of largest size. A coupling is the size of eQVzz/h, for the isotope's tabulated quadrupole moment Q (Stone, IAEA, INDC(NDS)-0833, 2021). A site's number counts its element's sites in the structure's order.", "Spin–orbit coupling is left out, which can move the gradients at and beside Tl and Os. In our tests it moved some heavy elements' by next to nothing, and Bi's in Bi₂Se₃ by over half.", "We haven't compared a gradient at Tl and Os with measurement, so the known error doesn't cover it.", "The gradients are those of the magnetic state, whose order, uneven filling of the orbitals or slight distortion can give a site a gradient or an asymmetry that the structure's symmetry forbids. Where it makes a site's atoms differ, the largest is given. An NQR line leaves out the hyperfine field of that order, which would split it.", "The gradient at Os depends on how its open d shell is filled, which spin–orbit coupling, left out here, can change. In our tests on four salts of Fe with nearly degenerate d orbitals, the splittings were mostly 1.6 to 3 times too large.", "The remaining notes are on the crystal's structure and ground state.", "The magnetic orders were compared without spin–orbit coupling, which is strong on Os, and can change which is lowest.", "r²SCAN can choose the wrong magnetic order, or give one to a crystal that really has none."], "caution": "Some of these results are doubtful; see the notes after them.", "values": {"sites": {"Tl": {"Vzz_1e21_V_per_m2": -6.96, "asymmetry": 0.52}, "Os": {"Vzz_1e21_V_per_m2": -27.7, "asymmetry": 0.86, "Vzz_axis": "at 68° to its shortest bond (to O)", "isotope": "189Os", "quadrupole_coupling_size_MHz": 577, "highest_NQR_line_MHz": 322}, "S": {"Vzz_1e21_V_per_m2": -2.81, "asymmetry": 0.19, "isotope": "33S", "quadrupole_coupling_size_MHz": 4.72, "highest_NQR_line_MHz": 2.37}, "O1": {"Vzz_1e21_V_per_m2": 15.0, "asymmetry": 0.33, "isotope": "17O", "quadrupole_coupling_size_MHz": 9.31, "highest_NQR_line_MHz": 2.74}, "O2": {"Vzz_1e21_V_per_m2": 12.4, "asymmetry": 0.07, "isotope": "17O", "quadrupole_coupling_size_MHz": 7.68, "highest_NQR_line_MHz": 2.3}, "O3": {"Vzz_1e21_V_per_m2": 14.5, "asymmetry": 0.3, "isotope": "17O", "quadrupole_coupling_size_MHz": 8.99, "highest_NQR_line_MHz": 2.65}}}, "structure": {"cell": {"a": 8.133, "b": 5.194, "c": 8.259, "beta": 95.51}, "sites": [["Tl", "2a", 0, 0, 0], ["Os", "2c", 0, 0, 0.5], ["S", "4i", 0.3796, 0, 0.6914], ["O", "4i", 0.255, 0, 0.5504], ["O", "4i", 0.3187, 0, 0.8503], ["O", "8j", 0.0092, 0.2683, 0.3204]], "relaxed_in": "r²SCAN", "starting_structure": "a calculated one from the Alexandria database"}, "ground_state": {"method": "r²SCAN", "program": "dft", "energy_above_hull_meV_per_atom": 39, "magnetic_order": "antiferromagnetic"}, "notes_on_the_results": {"notes": ["By Löwdin's projections in the DFT code, Os's d orbitals hold 6.27 electrons, and dxy + dx²−y² − (dxz + dyz)/2 − dz² is −0.53, with z along the axis of Vzz. These counts move charge from anions to cations, so they compare only between sites with like neighbours, and to about 0.03 electron. A positive imbalance makes Vzz more positive, but uneven p orbitals, which aren't counted, often outweigh it.", "Where the asymmetry is near 1, Vzz's sign and axis say little.", "The remaining notes are on the crystal's structure and ground state.", "Without a U, the gap in r²SCAN of a compound with moments on an open d shell can be several times too narrow."]}, "run_times": {"this_property": ["r²SCAN single point with electric field gradients (24 atoms, 128 k-points, spin-polarised): 62 s on 16 vCPUs (Intel Xeon).", "r²SCAN single point (24 atoms, 128 k-points, spin-polarised): 46 s on 16 vCPUs (Intel Xeon).", "Together these used 29 vCPU-minutes."]}}